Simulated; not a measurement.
{"formula": "Fr2RbAmCl6", "space_group": "Fm-3m", "property": "effective masses", "method": {"name": "r²SCAN+rVV10 without spin–orbit coupling or phonons, as the bare bands' conductivity masses, averaged over each edge's carriers at 300 K", "program": "The DFT code and BoltzTraP2 26.3.1"}, "notes": ["The distance to the next band is the least at one k-point, among the states within 0.1 eV of the edge.", "The masses are averaged over magnetic domains.", "A density-of-states mass is that of one band with both spins which would hold as many carriers.", "Spin–orbit coupling splits a degenerate valence top, and in our tests on nine cubic crystals made the holes' density-of-states mass 1.8 times lighter.", "The moments are held in their order, which a real crystal may have lost at 300 K. Another order, even of nearly the same energy, can halve or double a heavy mass.", "In reality an actinide's 5f bands are much changed by spin–orbit coupling and by correlation, which are left out, so the figures for any edge that is made of them are only a rough guide.", "The remaining notes are on the crystal's structure and ground state.", "Nearly all the compounds of Am and Fr from which the hull is built are copies of like elements' compounds, so a missing competing phase is likelier than usual.", "A partly filled 5f shell has several states in r²SCAN, and a calculation can end in one that is up to 0.1 eV per atom above the lowest, with another gap and another ranking of the magnetic orders. In our tests against measurement, r²SCAN bound trivalent americium too weakly, by about 0.8 eV for each Am atom, and tetravalent by 0.4. So it can make americium divalent where it really isn't.", "The ground state's moments on americium are the spins alone, without the orbital moments that spin–orbit coupling brings. In trivalent americium, the usual kind, the orbital moment cancels the spin, so americium may really have no moment.", "r²SCAN puts the filled 5f levels of americium too high and the empty ones too low, so the real gap may be much wider than r²SCAN's, as it was by 1.5 to 2 eV in our tests of three dioxides.", "With spin–orbit coupling a gap in r²SCAN+rVV10 is usually too narrow, so it needn't be nearer the real one than the gap without.", "r²SCAN+rVV10 can choose the wrong magnetic order, or give one to a crystal that really has none."], "caution": "Some of these results are doubtful; see the notes after them.", "values": {"electron_mass_mₑ": 22, "electron_density_of_states_mass_mₑ": 5.7, "effective_density_of_conduction_states_at_300_K_per_cm3": 3.4e+20, "conduction_bottom_at": "L", "distance_to_the_next_conduction_band_of_its_spin_eV": 2.77, "distance_to_the_conduction_bottom_of_the_other_spin_eV": 2.55, "hole_mass_mₑ": 34, "hole_density_of_states_mass_mₑ": 13, "effective_density_of_valence_states_at_300_K_per_cm3": 1.1e+21, "valence_top_at": "Γ", "distance_to_the_next_valence_band_of_its_spin_eV": 0.0, "distance_to_the_valence_top_of_the_other_spin_eV": 1.86}, "structure": {"cell": {"a": 11.469}, "sites": [["Fr", "8c", 0.25, 0.25, 0.25], ["Rb", "4a", 0, 0, 0], ["Am", "4b", 0.5, 0.5, 0.5], ["Cl", "24e", 0.2658, 0, 0]], "relaxed_in": "r²SCAN+rVV10", "starting_structure": "a guess, made by putting other elements into another crystal's structure, with its cell estimated from like compounds, by learned potentials and a fit to DFT's volumes"}, "ground_state": {"method": "r²SCAN+rVV10", "program": "dft", "energy_above_hull_meV_per_atom": 40, "magnetic_order": "ferromagnetic", "kind_of_order_is_decided_in_this_method": false}, "notes_on_the_results": {"notes": ["Two bands of one spin meet at the valence top, to within 5 meV.", "The gap of these bands, 0.68 eV, is well under HSE06's, 3.12, so their edges may be other states than the real ones, or have other shapes.", "The remaining notes are on the crystal's structure and ground state.", "The magnetic order is undecided, since the lowest states are too close to rank with confidence. The spins lie 8.0 Å or more apart and hardly couple, so they would be paramagnetic at all but the lowest temperatures.", "A distortion to a lower symmetry strains the crystal by up to 1.5%, which is averaged out in the structure that is given."], "on_the_method": {"known_error": "We have no test on magnets or on bands as narrow as its electrons' and holes', whose masses depend strongly on the functional, and whose real carriers often hop as small polarons."}}, "run_times": {"this_property": ["r²SCAN+rVV10 single point with band energies, 4 runs (10 atoms, 5×5×5 k-mesh, spin-polarised): from 28 s (bands at 19 k-points) to 2.7 min (bands at 320 k-points) on 16 vCPUs (Intel Xeon), summing to 6.0 min.", "BoltzTraP2, band interpolation and Boltzmann transport (10 atoms, 4 bands, 60 irreducible k-points): 3 s on 4 vCPUs (AMD EPYC).", "Together these used 96 vCPU-minutes."]}}